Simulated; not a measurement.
{"material": "amorphous SiO₂/largely crystalline HfO₂ with an oxide layer of Ho, at 10.9×10¹⁴ cations/cm²", "family": "thinner and thicker dipole layers between amorphous silica and largely crystalline hafnia", "design": {"dopant": "Ho", "codopant": null, "share": 50, "cations": 12}, "added_cations_1e14_per_cm2": {"Ho": 10.88}, "method": "Learned potentials made this structure. NEP89 quenched the two films, and PET-MAD relaxed them, and then, with every mass set to 25 u, melted the middle of the stack at 5000 K, held it at 3200 K for 4.5 ps, cooled it to 1400 K in 9 ps and then to 100 K, and relaxed it. r²SCAN in our DFT code at 500 eV (PAW, Γ point, dipole correction) then relaxed it for up to 12 steps, towards 0.12 eV/Å. Atoms tagged 0 stayed where the potentials put them, and those tagged 2 moved as one body. The undoped stacks' and crystalline oxides' values were calculated beforehand in our DFT code, with the same PAW files. A threshold shift is the vacuum step of a blank, which is the same stack with a layer of HfO₂, less this stack's. The learned potential is poor for open 4f shells, so it melted Y in place of Ho, and only the DFT relaxation tells the two apart. There Ho is trivalent, with its 4f electrons held in the core, so their levels are left out of the gap. The blank's layer has as many cations as this one. What HSE06 adds to the blank is taken from a blank with eight. No cell was tested for whether bonds still join the silica to the hafnia.", "check_against_measurements": "At this dose the method failed its check. With La, Al and Y, mean shifts from the blank were 0.37 V off, where predicting no shift gives 0.29, though the three came out in the measured order. From the stack with no layer, which wasn't the check's zero, they were 0.20 V off. The measured values were interpolated or scaled from other doses, and the other elements and quantities are unchecked at this one. No measured shift was compared for Ho.", "limits": "There is no silicon channel, gate metal or fixed charge, and the layer was put at the interface by hand. The potentials have no explicit long-range electrostatics. PET-MAD's energies favour large dipoles more than r²SCAN's do, so it probably exaggerates differences between layers. The slab's free faces can set its gap. The melt's height is fixed by an assumed volume for each oxide, which the added thickness mostly repeats.", "note": "This is one small glass. Its step scatters from glass to glass by 0.6 to 1.2 V, depending on the layer, so only the mean of many is a prediction. A state's shares are as our DFT code divides it among the atoms, and another division would give other shares.", "caution": "Some of these results are doubtful; see the notes after them.", "zero_of_the_shifts": "The blank only adds HfO₂ to HfO₂, which should shift nothing, yet its vacuum step lies 0.41 ± 0.05 V from that of the stack with no layer, for an unknown cause. So the zero of these shifts is unsure by about that much, and those from the blank were mostly more negative than the measured ones.", "threshold_shift_of_all_cells_V": {"mean": -0.715, "standard_error": 0.075, "cells": 128, "mean_from_the_stack_with_no_layer": -0.305}, "r2SCAN": {"vacuum_step_hafnia_less_silica_eV": -1.171, "slab_gap_eV": 3.926, "highest_filled_state_shares": {"Si": 0.0, "O": 0.93, "Hf": 0.01, "Ho": 0.06}, "lowest_empty_state_shares": {"Si": 0.0, "O": 0.39, "Hf": 0.61, "Ho": 0.0}, "threshold_shift_V": -0.905, "largest_force_left_eV_per_angstrom": 0.137, "dopants": {"Ho": {"effective_coordination_number": 5.18, "oxygen_bond_angstrom": 2.242, "share_of_its_oxygens_on_Si": 0.33, "share_of_its_oxygens_on_Hf": 0.47}}, "Si_O_Si_bridges": 43, "oxygens_on_one_Si": 10, "O_O_bonds": 0}, "structure_from_the_learned_potentials": {"cell_angstrom": [10.5, 10.5, 31.0], "elements": "Si Si Si O O Si O Si O O O O O Si O Si O Si O O O Si O O Si O O O O O Si Si Si O Si Si O Si O O O O Si O Si O O O O O Si Si O O O Si Si O O O Si O O Si O O O O O O O O Hf O O O Hf O O O O O O O O O O O Hf Hf O O O O Hf O Hf Hf Hf Hf Hf O O O O Hf O Hf O Hf Hf O O O O Hf O O Hf O Hf Hf Hf O O Hf Hf O Hf Hf O O O O Hf O O O O O O O O O Ho Ho O O O Ho Ho O Ho O O Ho O O Ho Ho O O Ho O Ho O O Ho O O O Ho O O", "tags": "100000100111101010100010000011111100110000011010001111111110111101101000122212212212222111111221112121211212122211211122211221112212212111221221111111111111111111111111111111", "positions_angstrom": [[2.949, 5.252, 11.236], [4.351, 6.326, 9.071], [2.448, 8.462, 8.222], [2.838, 4.144, 6.382], [7.627, 9.33, 5.524], [5.653, 1.527, 7.971], [5.188, 0.732, 9.268], [7.677, 0.293, 6.218], [6.146, 0.677, 6.652], [0.48, 6.402, 12.677], [8.088, 10.07, 15.139], [4.164, 6.17, 10.659], [8.537, 6.187, 12.543], [7.079, 5.138, 6.324], [8.7, 0.089, 12.535], [1.261, 4.443, 6.632], [1.788, 5.82, 10.204], [0.442, 7.311, 6.572], [4.437, 9.739, 11.224], [1.574, 8.473, 6.838], [0.241, 3.421, 5.83], [9.214, 2.897, 6.147], [6.055, 7.184, 12.529], [8.537, 1.519, 5.488], [8.112, 7.9, 6.154], [5.745, 7.101, 8.912], [7.882, 7.853, 7.775], [10.353, 6.924, 8.023], [9.893, 5.464, 10.304], [9.966, 2.268, 12.192], [0.694, 8.961, 10.934], [9.52, 0.871, 11.412], [6.999, 6.13, 11.823], [9.871, 8.02, 10.959], [7.291, 6.694, 8.764], [4.309, 4.074, 7.06], [6.31, 0.013, 13.163], [7.732, 0.441, 13.852], [3.362, 9.729, 8.57], [4.557, 2.524, 7.373], [8.149, 4.062, 5.763], [8.451, 0.153, 7.636], [8.473, 1.536, 8.505], [0.29, 0.015, 10.901], [3.908, 0.017, 9.878], [7.405, 5.312, 7.916], [1.53, 8.523, 9.613], [3.285, 7.091, 8.136], [7.002, 2.208, 8.574], [9.685, 7.836, 5.72], [4.813, 0.009, 12.652], [9.78, 6.52, 11.564], [7.621, 6.572, 10.332], [1.405, 8.771, 12.399], [0.366, 3.783, 14.048], [0.493, 2.291, 13.483], [3.074, 2.146, 11.625], [8.825, 1.329, 10.053], [1.985, 2.01, 12.836], [4.376, 4.826, 8.495], [0.903, 7.724, 13.59], [3.082, 5.511, 12.82], [3.074, 3.636, 11.037], [0.513, 5.708, 9.146], [0.984, 4.418, 8.251], [2.821, 1.118, 10.392], [4.382, 1.584, 12.422], [9.368, 2.627, 7.745], [7.827, 2.027, 14.205], [7.318, 6.586, 5.59], [1.026, 5.926, 5.994], [5.529, 4.662, 6.135], [0.987, 9.721, 21.325], [3.801, 6.408, 23.69], [6.288, 1.161, 25.449], [3.801, 9.907, 23.691], [6.674, 2.797, 21.318], [6.33, 6.408, 23.492], [1.083, 6.404, 23.513], [5.113, 4.643, 21.864], [6.287, 4.659, 25.446], [3.488, 1.154, 25.51], [5.283, 2.854, 19.795], [8.728, 8.155, 25.512], [1.042, 4.654, 25.469], [6.288, 8.164, 25.442], [9.057, 2.901, 23.698], [7.797, 1.071, 21.415], [6.63, 9.862, 21.35], [3.747, 8.189, 19.925], [5.135, 8.116, 21.791], [0.134, 3.296, 19.643], [4.888, 6.325, 19.838], [6.33, 9.915, 23.488], [2.34, 6.405, 25.093], [9.402, 4.834, 17.84], [0.925, 6.53, 21.431], [8.942, 4.702, 19.872], [10.175, 1.152, 23.992], [9.15, 1.043, 19.604], [7.581, 9.906, 25.077], [2.632, 10.121, 20.213], [1.084, 9.906, 23.512], [1.196, 5.809, 16.381], [2.299, 7.984, 21.406], [2.339, 2.903, 25.092], [6.268, 4.392, 17.291], [10.172, 4.652, 23.995], [7.654, 8.144, 21.135], [7.58, 6.405, 25.079], [2.339, 9.905, 25.093], [9.057, 9.903, 23.696], [10.318, 8.167, 21.96], [2.132, 4.976, 20.825], [6.332, 2.904, 23.49], [1.055, 3.071, 21.363], [10.238, 8.079, 14.636], [5.214, 1.138, 21.814], [7.58, 2.902, 25.078], [3.488, 8.155, 25.509], [4.919, 4.657, 23.973], [3.956, 4.397, 20.191], [6.449, 6.432, 21.286], [1.085, 2.899, 23.51], [3.803, 2.906, 23.694], [8.631, 8.116, 19.104], [4.033, 1.055, 20.022], [2.306, 7.117, 18.863], [4.918, 8.159, 23.971], [4.92, 1.157, 23.972], [6.431, 1.584, 16.897], [1.044, 8.156, 25.47], [8.726, 4.652, 25.51], [10.304, 4.674, 21.882], [10.173, 8.155, 23.995], [7.592, 4.645, 21.463], [0.191, 1.194, 21.618], [1.784, 9.819, 16.249], [1.044, 1.156, 25.469], [8.73, 1.151, 25.511], [6.691, 4.582, 12.069], [9.058, 6.404, 23.7], [3.487, 4.656, 25.507], [2.871, 2.564, 20.75], [2.621, 0.768, 14.973], [8.342, 3.917, 13.339], [4.37, 8.418, 17.919], [3.171, 2.872, 15.49], [4.094, 0.973, 18.067], [10.015, 10.005, 16.168], [4.301, 7.388, 13.687], [9.39, 1.192, 17.661], [2.268, 4.756, 14.767], [10.207, 6.413, 19.834], [4.354, 6.618, 15.724], [5.71, 6.449, 17.588], [3.321, 4.352, 18.296], [7.711, 10.088, 19.297], [1.226, 5.158, 18.45], [8.02, 3.108, 16.833], [8.326, 4.757, 15.265], [2.21, 7.366, 14.445], [2.554, 7.828, 16.738], [10.167, 9.726, 19.835], [4.696, 2.897, 17.169], [7.174, 8.074, 17.646], [5.243, 9.842, 19.884], [6.053, 10.093, 17.7], [7.58, 6.252, 19.48], [9.823, 8.13, 17.471], [0.429, 1.114, 14.58], [9.53, 6.356, 16.105], [3.945, 9.78, 13.824], [8.008, 2.859, 19.595]]}, "structure_after_r2SCAN": {"cell_angstrom": [10.5, 10.5, 31.0], "elements": "Si Si Si O O Si O Si O O O O O Si O Si O Si O O O Si O O Si O O O O O Si Si Si O Si Si O Si O O O O Si O Si O O O O O Si Si O O O Si Si O O O Si O O Si O O O O O O O O Hf O O O Hf O O O O O O O O O O O Hf Hf O O O O Hf O Hf Hf Hf Hf Hf O O O O Hf O Hf O Hf Hf O O O O Hf O O Hf O Hf Hf Hf O O Hf Hf O Hf Hf O O O O Hf O O O O O O O O O Ho Ho O O O Ho Ho O Ho O O Ho O O Ho Ho O O Ho O Ho O O Ho O O O Ho O O", "tags": "100000100111101010100010000011111100110000011010001111111110111101101000122212212212222111111221112121211212122211211122211221112212212111221221111111111111111111111111111111", "positions_angstrom": [[2.863, 5.303, 11.182], [4.351, 6.326, 9.071], [2.448, 8.462, 8.222], [2.838, 4.144, 6.382], [7.627, 9.33, 5.524], [5.653, 1.527, 7.971], [5.23, 0.679, 9.252], [7.677, 0.293, 6.218], [6.146, 0.677, 6.652], [0.435, 6.476, 12.545], [7.724, 9.981, 14.976], [4.114, 6.206, 10.649], [8.509, 6.166, 12.507], [7.079, 5.138, 6.324], [8.764, -0.019, 12.483], [1.261, 4.443, 6.632], [1.734, 5.884, 10.152], [0.442, 7.311, 6.572], [4.245, 9.753, 11.214], [1.574, 8.473, 6.838], [0.241, 3.421, 5.83], [9.214, 2.897, 6.147], [6.039, 7.159, 12.534], [8.537, 1.519, 5.488], [8.112, 7.9, 6.154], [5.745, 7.101, 8.912], [7.882, 7.853, 7.775], [10.353, 6.924, 8.023], [9.845, 5.435, 10.256], [9.971, 2.203, 12.127], [0.615, 8.983, 10.778], [9.517, 0.826, 11.351], [6.976, 6.144, 11.777], [9.796, 8.043, 10.838], [7.291, 6.694, 8.764], [4.309, 4.074, 7.06], [6.3, 0.009, 12.78], [7.62, 0.363, 13.646], [3.362, 9.729, 8.57], [4.557, 2.524, 7.373], [8.149, 4.062, 5.763], [8.451, 0.153, 7.636], [8.473, 1.536, 8.505], [0.231, 0.03, 10.661], [3.885, 0.059, 9.836], [7.405, 5.312, 7.916], [1.482, 8.496, 9.528], [3.285, 7.091, 8.136], [7.002, 2.208, 8.574], [9.685, 7.836, 5.72], [4.739, 0.084, 12.57], [9.699, 6.55, 11.469], [7.654, 6.661, 10.326], [1.366, 8.86, 12.206], [0.472, 3.781, 13.852], [0.562, 2.263, 13.396], [3.043, 2.174, 11.519], [8.722, 1.36, 10.076], [1.948, 1.834, 12.65], [4.376, 4.826, 8.495], [0.819, 7.847, 13.381], [2.958, 5.632, 12.742], [2.989, 3.698, 11.025], [0.474, 5.709, 9.114], [0.984, 4.418, 8.251], [2.836, 1.238, 10.206], [4.4, 1.657, 12.252], [9.368, 2.627, 7.745], [7.77, 1.951, 13.976], [7.318, 6.586, 5.59], [1.026, 5.926, 5.994], [5.529, 4.662, 6.135], [0.659, 9.64, 20.632], [3.411, 6.303, 22.952], [5.898, 1.057, 24.711], [3.411, 9.803, 22.953], [6.266, 2.705, 20.605], [5.94, 6.304, 22.754], [0.693, 6.299, 22.775], [4.742, 4.475, 21.135], [5.897, 4.554, 24.708], [3.098, 1.049, 24.772], [4.897, 2.752, 19.014], [8.338, 8.051, 24.774], [0.652, 4.55, 24.731], [5.898, 8.06, 24.704], [8.667, 2.796, 22.959], [7.425, 0.993, 20.765], [6.29, 9.793, 20.626], [3.459, 8.12, 19.406], [4.783, 8.044, 21.068], [-0.239, 3.127, 18.986], [4.56, 6.191, 19.206], [5.94, 9.81, 22.75], [1.95, 6.3, 24.354], [9.138, 4.734, 17.241], [0.715, 6.51, 20.648], [8.603, 4.596, 19.301], [9.785, 1.048, 23.254], [8.846, 0.992, 19.034], [7.191, 9.801, 24.339], [2.311, 10.002, 19.492], [0.694, 9.801, 22.773], [0.902, 5.828, 15.927], [2.026, 8.006, 20.929], [1.949, 2.799, 24.354], [6.124, 4.349, 16.705], [9.782, 4.548, 23.257], [7.286, 8.048, 20.49], [7.19, 6.301, 24.341], [1.949, 9.8, 24.355], [8.667, 9.799, 22.957], [9.99, 8.062, 21.2], [1.784, 4.782, 20.226], [5.942, 2.799, 22.751], [0.729, 2.965, 20.677], [10.064, 8.203, 14.3], [4.818, 1.047, 21.048], [7.19, 2.797, 24.34], [3.098, 8.05, 24.77], [4.529, 4.553, 23.235], [3.573, 4.288, 19.477], [6.119, 6.312, 20.607], [0.695, 2.794, 22.772], [3.413, 2.802, 22.955], [8.346, 7.99, 18.503], [3.678, 0.927, 19.193], [1.852, 6.944, 18.63], [4.528, 8.054, 23.233], [4.53, 1.053, 23.234], [6.237, 1.504, 16.445], [0.654, 8.052, 24.731], [8.336, 4.547, 24.772], [9.928, 4.565, 21.142], [9.783, 8.051, 23.256], [7.216, 4.537, 20.841], [-0.197, 1.086, 20.912], [1.448, 9.741, 16.22], [0.654, 1.052, 24.731], [8.34, 1.047, 24.773], [6.672, 4.582, 11.787], [8.668, 6.3, 22.962], [3.097, 4.552, 24.769], [2.487, 2.406, 19.928], [2.573, 0.665, 15.139], [8.314, 3.743, 12.891], [3.992, 8.202, 17.386], [3.106, 2.801, 15.084], [3.692, 0.856, 17.194], [9.817, 9.961, 15.85], [4.151, 7.405, 13.47], [9.146, 1.194, 17.123], [2.361, 4.758, 14.672], [9.854, 6.298, 19.18], [4.075, 6.299, 15.291], [5.435, 6.336, 17.062], [2.971, 4.341, 17.574], [7.421, 9.99, 18.64], [0.797, 4.971, 17.868], [7.855, 3.01, 16.261], [8.197, 4.59, 14.738], [2.117, 7.664, 14.281], [2.073, 7.752, 16.486], [9.859, 9.648, 19.128], [4.608, 2.87, 16.653], [6.898, 7.938, 17.028], [4.937, 9.784, 19.122], [5.922, 9.964, 16.952], [7.253, 6.132, 18.858], [9.576, 7.976, 16.94], [0.415, 1.112, 14.512], [9.287, 6.278, 15.48], [3.992, 9.907, 13.849], [7.644, 2.779, 18.971]]}, "notes_on_the_results": {"known_limit": "Where our DFT code holds a lanthanide's 4f shell in the core, it uses pslibrary's PAW files with an added f projector. That projector was set by agreement with VASP, so a repeat in VASP isn't wholly independent. "}, "run_times": ["melt and quench of 2 cells with the learned potential PET-MAD, 64 runs (174 atoms): 2,765 to 5,926 s each on 4 vCPUs (AMD EPYC, Intel Xeon).", "r²SCAN relaxation in our DFT code, 128 runs (174 atoms): 174 to 1,104 s each on 16 vCPUs (AMD EPYC, Intel Xeon).", "HSE06 single point in our DFT code, 4 runs (174 atoms): 585 to 1,023 s each on 16 vCPUs (AMD EPYC, Intel Xeon)."]}